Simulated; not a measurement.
{"formula": "Ca5Ag4Al", "space_group": "P4/mmm", "property": "Bader charges", "method": {"name": "r²SCAN, with Bader's analysis of the density", "program": "our DFT code", "known_error": "In our tests on over 100 crystals, our DFT code's and VASP's mean charges of an element differed by 0.01 e in the median, and by about 0.3 e at most, in perchlorates, where our DFT code's match a calculation with all the electrons."}, "notes": ["A Bader charge is not an oxidation state: in a salt it's usually smaller, and in an alloy it also counts how the atoms share the space.", "Our own script averages the atoms' charges, and gives any maximum of the density on a bond between two like atoms of a non-metal or metalloid to those atoms.", "Electrons between the atoms, as in an electride, count as an atom's unless the density has a maximum there."], "values": {"mean_charges_e": {"Ca": 1.32, "Ag": -1.32, "Al": -1.36}, "mean_basin_volumes_Å3": {"Ca": 15.1, "Ag": 34.8, "Al": 36.8}}, "structure": {"cell": {"a": 3.662, "c": 18.766}, "sites": [["Ca", "1a", 0, 0, 0], ["Ca", "2g", 0, 0, 0.1982], ["Ca", "2g", 0, 0, 0.3979], ["Ag", "2h", 0.5, 0.5, 0.0984], ["Ag", "2h", 0.5, 0.5, 0.299], ["Al", "1d", 0.5, 0.5, 0.5]], "relaxed_in": "r²SCAN", "starting_structure": "a calculated one from the Alexandria database"}, "ground_state": {"method": "r²SCAN", "program": "our DFT code", "energy_above_hull_meV_per_atom": 42, "magnetic_order": "none"}, "run_times": {"this_property": ["Our DFT code, r²SCAN single point with Bader charges (10 atoms, 392 k-points): 26 s on 4 vCPUs (AMD EPYC)."]}}